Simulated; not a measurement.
{"material": "amorphous SiO₂/largely crystalline HfO₂ with an oxide layer of 75% Li and 25% Dy", "family": "dipole layers between amorphous silica and largely crystalline hafnia", "design": {"dopant": "Li", "codopant": "Dy", "share": 25}, "added_cations_1e14_per_cm2": {"Dy": 1.81, "Li": 5.44}, "method": "Learned potentials made this structure. NEP89 quenched the two films, and PET-MAD relaxed them, and then, with every mass set to 25 u, melted the middle of the stack at 5000 K, held it at 3200 K for 4.5 ps, cooled it to 1400 K in 9 ps and then to 100 K, and relaxed it. r²SCAN in our DFT code at 500 eV (PAW, Γ point, dipole correction) then relaxed it for up to 12 steps, towards 0.12 eV/Å. Atoms tagged 0 stayed where the potentials put them, and those tagged 2 moved as one body. The undoped stacks' and crystalline oxides' values were calculated beforehand in our DFT code, with the same PAW files. A threshold shift is the vacuum step of a blank, which is the same stack with a layer of HfO₂, less this stack's. The learned potential is poor for open 4f shells, so it melted Y in place of Dy, and only the DFT relaxation tells the two apart. There Dy is trivalent, with its 4f electrons held in the core, so their levels are left out of the gap.", "check_against_measurements": "This method missed its check: for six elements, differences between mean shifts were 0.32 V off, where 0.25 was allowed and predicting no change gives 0.44. That supports a large change's direction, and not its size. The other quantities are unchecked. Measured with Dy alone, in other stacks: about −0.25 V from a 1 nm cap, of which an unknown share reached the interface (Van Elshocht et al., Journal of Vacuum Science and Technology B 27, 209, 2009). No measured shift was compared for Li.", "limits": "There is no silicon channel, gate metal or fixed charge, and the layer was put at the interface by hand. The potentials have no explicit long-range electrostatics. PET-MAD's energies favour large dipoles more than r²SCAN's do, so it probably exaggerates differences between layers. The slab's free faces can set its gap. The melt's height is fixed by an assumed volume for each oxide, which the added thickness mostly repeats.", "note": "This is one small glass. Its step scatters from glass to glass by 0.6 to 1.2 V, depending on the layer, so only the mean of many is a prediction. A state's shares are as our DFT code divides it among the atoms, and another division would give other shares.", "caution": "Some of these results are doubtful; see the notes after them.", "zero_of_the_shifts": "The blank only adds HfO₂ to HfO₂, which should shift nothing, yet its vacuum step lies 0.26 ± 0.05 V from that of the stack with no layer, for an unknown cause. So the zero of these shifts is unsure by about that much, and those from the blank were mostly more negative than the measured ones.", "threshold_shift_of_all_cells_V": {"mean": -0.707, "standard_error": 0.075, "cells": 128, "mean_from_the_stack_with_no_layer": -0.443}, "r2SCAN": {"vacuum_step_hafnia_less_silica_eV": -1.246, "slab_gap_eV": 4.51, "highest_filled_state_shares": {"Si": 0.02, "O": 0.95, "Hf": 0.02, "Li": 0.0, "Dy": 0.01}, "lowest_empty_state_shares": {"Si": 0.0, "O": 0.4, "Hf": 0.6, "Li": 0.0, "Dy": 0.0}, "threshold_shift_V": -0.62, "largest_force_left_eV_per_angstrom": 0.103, "dopants": {"Dy": {"effective_coordination_number": 4.96, "oxygen_bond_angstrom": 2.25, "share_of_its_oxygens_on_Si": 0.7, "share_of_its_oxygens_on_Hf": 0.3}, "Li": {"effective_coordination_number": 3.38, "oxygen_bond_angstrom": 1.971, "share_of_its_oxygens_on_Si": 0.57, "share_of_its_oxygens_on_Hf": 0.57}}, "Si_O_Si_bridges": 43, "oxygens_on_one_Si": 11, "O_O_bonds": 0}, "structure_from_the_learned_potentials": {"cell_angstrom": [10.5, 10.5, 28.0], "elements": "Si O O O O Si O Si O O O O O O O O Si O O O O Si Si O Si Si Si Si O O O O O O O O O Si O O O Si Si O O O Si O Si Si Si Si O O Si O O O O O O O Si Si O O Si Si O Si O O O O O O O Hf O O O O O O Hf Hf Hf Hf Hf Hf Hf O O Hf Hf Hf Hf Hf Hf Hf Hf Hf Hf O O O O O Hf O O O Hf O O Hf O O O O O O O O O O O O O Hf O O Hf O O O O O Hf O O O O O O Li Dy Li O Dy O Li O O Li Li Li O", "tags": "00000110011001011111111110001000100000011011111001110100100101001111111022111212111212111222212111111221221221112122111222122212221122221112211211111111111111", "positions_angstrom": [[9.438, 1.567, 7.37], [3.667, 6.087, 7.53], [10.252, 8.343, 5.75], [7.912, 2.169, 7.523], [0.241, 3.894, 8.651], [2.459, 7.095, 14.062], [5.725, 2.673, 15.399], [0.986, 3.529, 7.278], [6.335, 0.138, 7.285], [6.403, 4.576, 9.96], [4.316, 9.066, 12.51], [3.45, 8.221, 9.053], [4.907, 9.695, 5.393], [1.378, 1.952, 10.946], [9.073, 8.654, 8.249], [1.824, 3.6, 12.833], [1.073, 5.046, 12.454], [7.675, 0.049, 10.846], [0.706, 5.247, 10.867], [5.293, 0.256, 14.146], [1.73, 8.495, 14.236], [6.231, 6.142, 10.568], [7.218, 3.338, 15.47], [10.346, 5.318, 13.45], [10.104, 4.899, 9.719], [6.342, 1.71, 7.64], [2.511, 9.424, 8.463], [1.383, 8.343, 5.953], [10.233, 0.057, 11.076], [2.467, 2.821, 7.4], [5.47, 8.047, 7.333], [5.261, 2.635, 6.824], [7.366, 4.667, 14.616], [9.355, 0.16, 6.59], [1.267, 4.969, 6.604], [10.402, 2.577, 6.514], [9.43, 6.233, 8.99], [3.481, 10.419, 5.805], [10.253, 1.352, 8.764], [1.807, 10.306, 9.571], [4.897, 6.351, 9.595], [2.72, 5.62, 6.283], [4.488, 0.185, 12.749], [9.026, 3.925, 10.427], [6.126, 1.72, 9.261], [5.26, 6.733, 11.835], [1.723, 1.943, 12.559], [7.583, 8.795, 6.005], [6.082, 9.27, 6.469], [6.593, 1.262, 10.746], [5.165, 7.759, 13.097], [8.697, 7.617, 9.459], [2.229, 6.995, 5.519], [7.144, 2.586, 11.558], [9.071, 9.065, 6.661], [2.196, 9.582, 5.234], [0.772, 1.153, 13.547], [1.453, 8.596, 7.559], [3.56, 4.339, 5.617], [7.148, 7.254, 9.748], [3.37, 10.364, 7.445], [9.142, 8.27, 10.885], [4.518, 7.212, 8.342], [3.714, 2.834, 6.304], [8.446, 2.274, 15.354], [7.473, 5.506, 11.796], [8.933, 9.768, 11.561], [7.532, 4.05, 10.985], [3.251, 1.289, 12.81], [0.634, 0.838, 10.033], [5.273, 0.724, 11.461], [3.457, 1.497, 5.374], [0.335, 9.897, 20.739], [3.839, 2.123, 20.947], [9.044, 5.981, 18.822], [10.283, 0.513, 16.629], [4.29, 1.4, 17.996], [7.338, 0.651, 22.328], [7.448, 3.638, 17.117], [7.333, 9.897, 20.741], [5.557, 3.716, 19.152], [0.443, 3.209, 17.117], [2.167, 3.487, 19.136], [5.585, 7.058, 22.759], [7.276, 4.97, 18.663], [3.837, 0.649, 22.326], [9.147, 2.129, 17.249], [7.476, 10.09, 18.637], [1.823, 7.138, 17.184], [2.086, 8.488, 21.223], [9.086, 3.241, 21.243], [9.084, 4.615, 22.712], [2.087, 1.801, 22.763], [8.99, 7.409, 17.19], [5.586, 8.488, 21.223], [0.269, 10.024, 18.442], [2.444, 2.401, 17.331], [5.054, 0.787, 16.058], [5.649, 7.655, 17.514], [3.869, 5.027, 18.705], [3.661, 10.108, 18.667], [7.335, 5.907, 22.338], [3.835, 5.908, 22.337], [0.118, 5.969, 16.944], [9.085, 7.057, 22.758], [5.584, 9.862, 22.69], [7.173, 6.349, 17.043], [2.084, 4.615, 22.712], [5.587, 3.24, 21.244], [5.587, 9.004, 19.105], [3.882, 6.708, 17.19], [3.222, 1.555, 15.674], [0.335, 5.907, 22.336], [2.097, 6.128, 15.325], [3.834, 4.648, 20.758], [0.337, 0.651, 22.326], [1.907, 0.721, 18.455], [7.34, 8.839, 17.069], [0.381, 8.56, 17.023], [0.335, 4.649, 20.757], [5.586, 4.616, 22.712], [7.336, 4.65, 20.757], [2.146, 8.697, 18.911], [0.336, 2.126, 20.948], [9.089, 9.86, 22.691], [2.085, 7.057, 22.757], [4.427, 9.424, 16.887], [3.836, 7.371, 20.942], [0.335, 7.371, 20.94], [9.086, 8.486, 21.224], [9.099, 3.429, 19.056], [6.826, 0.966, 17.36], [2.088, 3.24, 21.243], [9.087, 1.8, 22.765], [7.336, 7.37, 20.94], [7.338, 2.125, 20.949], [5.598, 6.239, 18.991], [3.589, 4.04, 16.991], [0.228, 4.707, 18.625], [5.589, 1.8, 22.766], [2.087, 9.862, 22.692], [1.945, 5.96, 18.767], [9.122, 0.764, 18.829], [3.831, 9.896, 20.738], [6.6, 7.878, 13.756], [0.485, 5.018, 15.286], [8.319, 6.326, 13.746], [3.887, 5.471, 15.718], [2.205, 6.258, 12.649], [0.108, 9.9, 14.645], [9.094, 8.704, 18.974], [4.006, 2.576, 14.279], [4.112, 7.109, 14.18], [8.928, 9.649, 13.156], [5.873, 2.551, 17.855], [3.502, 6.893, 10.925], [7.682, 9.095, 14.547], [9.079, 7.781, 15.22]]}, "structure_after_r2SCAN": {"cell_angstrom": [10.5, 10.5, 28.0], "elements": "Si O O O O Si O Si O O O O O O O O Si O O O O Si Si O Si Si Si Si O O O O O O O O O Si O O O Si Si O O O Si O Si Si Si Si O O Si O O O O O O O Si Si O O Si Si O Si O O O O O O O Hf O O O O O O Hf Hf Hf Hf Hf Hf Hf O O Hf Hf Hf Hf Hf Hf Hf Hf Hf Hf O O O O O Hf O O O Hf O O Hf O O O O O O O O O O O O O Hf O O Hf O O O O O Hf O O O O O O Li Dy Li O Dy O Li O O Li Li Li O", "tags": "00000110011001011111111110001000100000011011111001110100100101001111111022111212111212111222212111111221221221112122111222122212221122221112211211111111111111", "positions_angstrom": [[9.438, 1.567, 7.37], [3.667, 6.087, 7.53], [10.252, 8.343, 5.75], [7.912, 2.169, 7.523], [0.241, 3.894, 8.651], [2.401, 7.326, 13.95], [5.638, 3.014, 15.15], [0.986, 3.529, 7.278], [6.335, 0.138, 7.285], [6.399, 4.598, 9.954], [4.275, 9.195, 12.392], [3.45, 8.221, 9.053], [4.907, 9.695, 5.393], [1.319, 2.034, 10.889], [9.073, 8.654, 8.249], [1.833, 3.741, 12.767], [1.06, 5.183, 12.42], [7.677, 0.121, 10.747], [0.706, 5.323, 10.829], [5.199, 0.4, 14.096], [1.684, 8.736, 14.086], [6.223, 6.174, 10.541], [7.112, 3.707, 15.306], [10.335, 5.499, 13.403], [10.11, 4.91, 9.707], [6.342, 1.71, 7.64], [2.511, 9.424, 8.463], [1.383, 8.343, 5.953], [10.264, 0.011, 11.025], [2.467, 2.821, 7.4], [5.47, 8.047, 7.333], [5.261, 2.635, 6.824], [7.267, 5.058, 14.495], [9.355, 0.16, 6.59], [1.267, 4.969, 6.604], [10.402, 2.577, 6.514], [9.43, 6.233, 8.99], [3.481, 10.419, 5.805], [10.253, 1.352, 8.764], [1.843, 10.34, 9.569], [4.869, 6.34, 9.594], [2.72, 5.62, 6.283], [4.425, 0.31, 12.687], [9.032, 3.954, 10.43], [6.107, 1.768, 9.245], [5.264, 6.817, 11.803], [1.674, 2.082, 12.493], [7.583, 8.795, 6.005], [6.082, 9.27, 6.469], [6.597, 1.34, 10.725], [5.134, 7.909, 13.002], [8.678, 7.614, 9.443], [2.229, 6.995, 5.519], [7.157, 2.643, 11.555], [9.071, 9.065, 6.661], [2.196, 9.582, 5.234], [0.677, 1.353, 13.47], [1.453, 8.596, 7.559], [3.56, 4.339, 5.617], [7.119, 7.266, 9.667], [3.37, 10.364, 7.445], [9.055, 8.28, 10.897], [4.518, 7.212, 8.342], [3.714, 2.834, 6.304], [8.359, 2.665, 15.196], [7.482, 5.593, 11.734], [8.9, 9.83, 11.494], [7.54, 4.106, 10.98], [3.181, 1.396, 12.71], [0.647, 0.853, 10.016], [5.274, 0.845, 11.449], [3.457, 1.497, 5.374], [0.249, 10.396, 20.579], [3.753, 2.622, 20.787], [8.958, 6.427, 18.69], [10.254, 0.972, 16.462], [4.163, 1.841, 17.841], [7.252, 1.149, 22.168], [7.325, 4.016, 16.955], [7.248, 10.395, 20.58], [5.48, 4.168, 19.001], [0.378, 3.715, 16.905], [2.054, 3.954, 18.971], [5.5, 7.556, 22.598], [7.2, 5.389, 18.488], [3.751, 1.148, 22.166], [9.124, 2.591, 17.052], [7.38, 10.541, 18.458], [1.763, 7.584, 17.035], [2.0, 8.987, 21.063], [9.001, 3.74, 21.083], [8.999, 5.114, 22.552], [2.002, 2.299, 22.603], [8.912, 7.822, 17.08], [5.501, 8.986, 21.063], [0.185, 10.485, 18.263], [2.366, 2.841, 17.171], [4.936, 1.19, 15.902], [5.571, 8.087, 17.365], [3.802, 5.492, 18.548], [3.563, 10.554, 18.512], [7.25, 6.406, 22.178], [3.75, 6.406, 22.177], [0.055, 6.437, 16.839], [9.0, 7.555, 22.598], [5.499, 10.36, 22.53], [7.102, 6.77, 16.908], [1.998, 5.114, 22.552], [5.501, 3.738, 21.084], [5.506, 9.457, 18.942], [3.814, 7.134, 17.04], [3.12, 2.003, 15.502], [0.25, 6.405, 22.176], [2.021, 6.424, 15.245], [3.748, 5.146, 20.598], [0.251, 1.149, 22.166], [1.809, 1.179, 18.306], [7.274, 9.271, 16.89], [0.328, 9.024, 16.826], [0.249, 5.147, 20.597], [5.5, 5.114, 22.552], [7.251, 5.148, 20.597], [2.042, 9.161, 18.764], [0.251, 2.624, 20.788], [9.003, 10.359, 22.531], [1.999, 7.555, 22.596], [4.292, 9.833, 16.752], [3.75, 7.87, 20.781], [0.249, 7.869, 20.78], [9.001, 8.985, 21.063], [9.031, 3.893, 18.877], [6.63, 1.354, 17.208], [2.002, 3.738, 21.083], [9.001, 2.298, 22.605], [7.25, 7.869, 20.78], [7.252, 2.624, 20.789], [5.531, 6.696, 18.843], [3.56, 4.453, 16.868], [0.17, 5.166, 18.479], [5.503, 2.299, 22.605], [2.001, 10.361, 22.532], [1.885, 6.433, 18.626], [9.017, 1.226, 18.613], [3.746, 10.394, 20.578], [6.562, 8.095, 13.651], [0.429, 5.318, 15.282], [8.331, 6.622, 13.606], [3.835, 5.839, 15.591], [2.174, 6.422, 12.574], [0.031, 10.111, 14.572], [9.025, 9.165, 18.814], [3.896, 2.954, 14.044], [4.058, 7.307, 14.091], [8.857, 9.804, 13.085], [5.75, 2.963, 17.727], [3.478, 6.945, 10.872], [7.574, 9.354, 14.474], [9.038, 8.086, 15.102]]}, "notes_on_the_results": {"known_limit": "Where our DFT code holds a lanthanide's 4f shell in the core, it uses pslibrary's PAW files with an added f projector. That projector was set by agreement with VASP, so a repeat in VASP isn't wholly independent. "}, "run_times": ["melt and quench of 2 cells with the learned potential PET-MAD, 64 runs (158 atoms): 2,567 to 4,824 s each on 4 vCPUs (AMD EPYC, Intel Xeon).", "r²SCAN relaxation in our DFT code, 128 runs (158 atoms): 110 to 700 s each on 16 vCPUs (AMD EPYC, Intel Xeon).", "HSE06 single point in our DFT code, 4 runs (158 atoms): 462 to 659 s each on 16 vCPUs (AMD EPYC)."]}